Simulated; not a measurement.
{"material": "amorphous SiO₂/largely crystalline HfO₂ with an oxide layer of 50% Sc and 50% Sr", "family": "dipole layers between amorphous silica and largely crystalline hafnia", "design": {"dopant": "Sr", "codopant": "Sc", "share": 50}, "added_cations_1e14_per_cm2": {"Sc": 3.63, "Sr": 3.63}, "method": "Learned potentials made this structure. NEP89 quenched the two films, and PET-MAD relaxed them, and then, with every mass set to 25 u, melted the middle of the stack at 5000 K, held it at 3200 K for 4.5 ps, cooled it to 1400 K in 9 ps and then to 100 K, and relaxed it. r²SCAN at 500 eV (PAW, Γ point, dipole correction) then relaxed it for up to 12 steps, towards 0.12 eV/Å. Atoms tagged 0 stayed where the potentials put them, and those tagged 2 moved as one body. The undoped stacks' and crystalline oxides' values were calculated beforehand in the DFT code, with the same PAW files. A threshold shift is the vacuum step of a blank, which is the same stack with a layer of HfO₂, less this stack's.", "check_against_measurements": "This method missed its check: for six elements, differences between mean shifts were 0.32 V off, where 0.25 was allowed and predicting no change gives 0.44. That supports a large change's direction, and not its size. The other quantities are unchecked. Measured with Sc alone, in other stacks: −0.05 V for a whole film of its oxide, with fixed charge taken out (Adachi et al., ECS Transactions 11(4), 157, 2007). Measured with Sr alone, in other stacks: the most negative of five caps of unknown dose (Kirsch et al., Applied Physics Letters, 2008), whose shifts were 0.25 to 0.6 V in size (Sivasubramani et al., VLSI Symposium 2007).", "limits": "There is no silicon channel, gate metal or fixed charge, and the layer was put at the interface by hand. The potentials have no explicit long-range electrostatics. PET-MAD's energies favour large dipoles more than r²SCAN's do, so it probably exaggerates differences between layers. The slab's free faces can set its gap. The melt's height is fixed by an assumed volume for each oxide, which the added thickness mostly repeats.", "note": "This is one small glass. Its step scatters from glass to glass by 0.6 to 1.2 V, depending on the layer, so only the mean of many is a prediction. A state's shares are as the DFT code divides it among the atoms, and another division would give other shares.", "zero_of_the_shifts": "The blank only adds HfO₂ to HfO₂, which should shift nothing, yet its vacuum step lies 0.26 ± 0.05 V from that of the stack with no layer, for an unknown cause. So the zero of these shifts is unsure by about that much, and those from the blank were mostly more negative than the measured ones.", "threshold_shift_of_all_cells_V": {"mean": -0.715, "standard_error": 0.079, "cells": 128, "mean_from_the_stack_with_no_layer": -0.45}, "r2SCAN": {"vacuum_step_hafnia_less_silica_eV": -0.799, "slab_gap_eV": 4.004, "highest_filled_state_shares": {"O": 0.94, "Si": 0.05, "Hf": 0.0, "Sc": 0.0, "Sr": 0.02}, "lowest_empty_state_shares": {"O": 0.39, "Si": 0.0, "Hf": 0.6, "Sc": 0.0, "Sr": 0.0}, "threshold_shift_V": -0.794, "largest_force_left_eV_per_angstrom": 0.217, "dopants": {"Sc": {"effective_coordination_number": 4.6, "oxygen_bond_angstrom": 2.042, "share_of_its_oxygens_on_Si": 0.4, "share_of_its_oxygens_on_Hf": 0.6}, "Sr": {"effective_coordination_number": 5.41, "oxygen_bond_angstrom": 2.549, "share_of_its_oxygens_on_Si": 0.64, "share_of_its_oxygens_on_Hf": 0.64}}, "Si_O_Si_bridges": 39, "oxygens_on_one_Si": 18, "O_O_bonds": 0}, "structure_from_the_learned_potentials": {"cell_angstrom": [10.5, 10.5, 29.0], "elements": "O O O Si O O Si O O Si Si Si O O Si Si O Si O Si O Si Si Si O O Si O Si O O O Si Si O O Si O O Si O O Si O O O O O O O O O O Si O Si Si O O Si O O O O O O O O Si O O O O O O O Hf Hf Hf Hf Hf Hf O Hf O Hf O O O O Hf O Hf O O O Hf O O Hf O O O O O O Hf Hf O O O O Hf Hf O O O O O O O O O O Hf O O O O O Hf Hf Hf Hf O Hf O Hf O O O O O Hf O O O Sc Sc O Sr Sc O Sr O Sr O O O Sr O Sc", "tags": "100100001000001110111101111100100010100001000010111100110001100001110101211222212111111212221122221122111111212121212111212221212211222212121221111111111111111111", "positions_angstrom": [[0.901, 1.009, 12.498], [1.394, 6.51, 7.482], [8.62, 4.161, 5.225], [0.009, 4.96, 12.265], [8.257, 10.079, 8.765], [5.277, 7.773, 5.697], [3.845, 8.242, 6.265], [9.301, 0.424, 6.663], [4.744, 8.233, 10.271], [4.896, 7.31, 8.976], [1.675, 0.043, 8.851], [8.517, 4.153, 8.353], [9.757, 8.275, 7.396], [2.667, 0.768, 7.814], [8.249, 10.011, 10.399], [6.406, 5.447, 10.385], [5.015, 5.76, 9.547], [6.628, 7.547, 6.551], [1.116, 8.686, 11.824], [1.749, 10.188, 11.999], [4.159, 2.411, 10.108], [4.59, 6.149, 15.576], [4.367, 3.67, 6.268], [5.948, 8.27, 11.432], [6.766, 6.826, 11.152], [9.614, 3.797, 11.591], [9.974, 3.96, 15.123], [1.574, 4.797, 11.832], [2.022, 5.938, 6.1], [6.277, 7.185, 8.118], [6.802, 9.539, 10.874], [3.202, 4.806, 6.133], [3.911, 0.792, 6.803], [8.727, 9.536, 7.314], [6.582, 2.439, 9.485], [3.847, 7.892, 7.869], [5.548, 8.677, 16.787], [3.892, 2.138, 5.845], [4.679, 3.568, 7.857], [0.535, 7.675, 8.203], [0.061, 2.708, 6.394], [5.958, 4.229, 11.378], [7.195, 4.681, 5.896], [7.486, 8.92, 6.483], [1.434, 8.998, 8.447], [0.747, 5.16, 5.383], [0.269, 4.711, 13.894], [3.81, 9.864, 6.022], [0.228, 7.123, 9.688], [8.668, 0.931, 10.998], [4.337, 6.484, 19.033], [6.052, 1.871, 12.142], [7.202, 4.192, 7.433], [10.064, 4.243, 6.045], [8.224, 9.96, 18.186], [10.413, 7.788, 11.15], [5.148, 2.332, 8.786], [7.341, 6.294, 5.834], [0.371, 0.977, 8.65], [4.954, 2.879, 11.53], [2.128, 0.16, 10.411], [2.702, 7.331, 5.51], [9.688, 4.899, 7.496], [8.979, 2.593, 8.47], [5.714, 4.137, 5.418], [10.036, 6.52, 12.085], [3.645, 3.104, 12.422], [7.865, 4.849, 9.718], [9.943, 1.676, 7.518], [5.499, 8.562, 12.892], [5.21, 1.019, 7.799], [9.244, 8.841, 10.912], [9.928, 0.783, 23.775], [1.718, 1.674, 17.86], [10.102, 5.017, 16.347], [1.179, 3.176, 21.759], [2.931, 4.593, 22.24], [1.178, 1.931, 23.347], [8.184, 7.175, 23.35], [10.082, 5.428, 18.295], [6.43, 4.594, 22.24], [6.667, 0.654, 18.101], [2.965, 1.559, 20.008], [8.127, 8.54, 19.569], [9.904, 9.482, 20.189], [2.925, 0.214, 18.378], [6.315, 9.699, 19.976], [8.19, 8.425, 21.767], [2.591, 3.017, 14.935], [1.18, 5.704, 21.96], [9.931, 9.84, 22.253], [1.182, 8.425, 21.767], [1.203, 2.729, 19.611], [1.367, 9.402, 17.951], [9.934, 8.472, 23.729], [2.93, 8.474, 23.723], [8.18, 1.928, 23.345], [2.928, 3.226, 23.715], [6.65, 7.07, 20.063], [6.242, 5.729, 18.619], [9.929, 3.224, 23.72], [4.679, 0.455, 21.956], [9.528, 7.304, 18.836], [7.732, 2.163, 17.361], [6.547, 1.867, 19.74], [1.416, 6.58, 18.815], [4.872, 8.276, 19.714], [2.884, 5.26, 18.313], [4.682, 5.708, 21.952], [0.589, 10.191, 15.244], [6.427, 3.225, 23.711], [2.974, 4.21, 20.116], [2.928, 9.842, 22.249], [1.537, 1.167, 14.51], [2.935, 6.031, 23.768], [6.246, 4.363, 20.092], [8.182, 0.452, 21.961], [5.592, 2.562, 15.486], [4.659, 1.304, 18.083], [9.886, 1.965, 19.4], [2.929, 0.785, 23.771], [5.887, 5.46, 16.356], [1.178, 0.453, 21.962], [4.677, 3.182, 21.756], [6.429, 9.843, 22.248], [4.307, 9.082, 17.837], [6.431, 6.032, 23.767], [6.49, 7.796, 17.779], [8.185, 3.176, 21.759], [8.182, 5.705, 21.956], [7.017, 3.666, 16.183], [4.686, 2.768, 19.707], [4.678, 1.931, 23.341], [4.683, 7.178, 23.346], [9.93, 6.03, 23.772], [9.931, 4.591, 22.244], [4.511, 3.906, 17.984], [1.182, 7.176, 23.351], [9.891, 4.473, 20.069], [6.432, 8.474, 23.72], [2.946, 9.272, 20.047], [4.681, 8.43, 21.764], [6.427, 0.785, 23.769], [0.96, 8.372, 19.576], [3.16, 0.532, 15.863], [3.205, 6.03, 16.452], [2.829, 10.199, 13.21], [2.751, 4.439, 13.546], [7.762, 2.616, 11.09], [0.009, 2.436, 15.282], [2.256, 8.596, 15.618], [3.832, 2.378, 16.348], [4.873, 7.792, 15.602], [5.255, 0.181, 13.848], [8.362, 3.848, 14.808], [10.028, 0.736, 17.176], [1.214, 4.132, 18.156], [6.166, 10.067, 16.298], [4.235, 5.611, 14.126], [1.446, 2.673, 10.745], [7.974, 4.735, 18.056], [8.239, 3.083, 19.638]]}, "structure_after_r2SCAN": {"cell_angstrom": [10.5, 10.5, 29.0], "elements": "O O O Si O O Si O O Si Si Si O O Si Si O Si O Si O Si Si Si O O Si O Si O O O Si Si O O Si O O Si O O Si O O O O O O O O O O Si O Si Si O O Si O O O O O O O O Si O O O O O O O Hf Hf Hf Hf Hf Hf O Hf O Hf O O O O Hf O Hf O O O Hf O O Hf O O O O O O Hf Hf O O O O Hf Hf O O O O O O O O O O Hf O O O O O Hf Hf Hf Hf O Hf O Hf O O O O O Hf O O O Sc Sc O Sr Sc O Sr O Sr O O O Sr O Sc", "tags": "100100001000001110111101111100100010100001000010111100110001100001110101211222212111111212221122221122111111212121212111212221212211222212121221111111111111111111", "positions_angstrom": [[0.637, 0.821, 12.415], [1.394, 6.51, 7.482], [8.62, 4.161, 5.225], [-0.328, 4.907, 12.355], [8.257, 10.079, 8.765], [5.277, 7.773, 5.697], [3.845, 8.242, 6.265], [9.301, 0.424, 6.663], [4.739, 8.224, 10.273], [4.896, 7.31, 8.976], [1.675, 0.043, 8.851], [8.517, 4.153, 8.353], [9.757, 8.275, 7.396], [2.667, 0.768, 7.814], [8.224, 9.99, 10.393], [6.351, 5.402, 10.378], [4.979, 5.756, 9.527], [6.628, 7.547, 6.551], [1.092, 8.55, 11.786], [1.627, 10.088, 11.971], [4.107, 2.371, 10.05], [4.085, 5.921, 15.497], [4.367, 3.67, 6.268], [5.922, 8.218, 11.451], [6.709, 6.762, 11.184], [9.374, 3.741, 11.574], [9.219, 3.619, 14.902], [1.255, 4.638, 12.09], [2.022, 5.938, 6.1], [6.277, 7.185, 8.118], [6.807, 9.47, 10.9], [3.202, 4.806, 6.133], [3.911, 0.792, 6.803], [8.727, 9.536, 7.314], [6.575, 2.438, 9.486], [3.847, 7.892, 7.869], [4.831, 8.496, 16.708], [3.892, 2.138, 5.845], [4.679, 3.568, 7.857], [0.535, 7.675, 8.203], [0.061, 2.708, 6.394], [5.84, 4.178, 11.35], [7.195, 4.681, 5.896], [7.486, 8.92, 6.483], [1.434, 8.998, 8.447], [0.747, 5.16, 5.383], [-0.498, 4.716, 13.976], [3.81, 9.864, 6.022], [0.208, 7.06, 9.66], [8.611, 0.912, 10.998], [3.551, 6.259, 18.843], [5.887, 1.804, 12.118], [7.202, 4.192, 7.433], [10.064, 4.243, 6.045], [7.48, 9.74, 18.075], [10.351, 7.717, 11.109], [5.148, 2.332, 8.786], [7.341, 6.294, 5.834], [0.371, 0.977, 8.65], [4.818, 2.831, 11.491], [2.077, 0.127, 10.427], [2.702, 7.331, 5.51], [9.688, 4.899, 7.496], [8.979, 2.593, 8.47], [5.714, 4.137, 5.418], [9.871, 6.486, 12.04], [3.472, 2.972, 12.342], [7.818, 4.87, 9.692], [9.943, 1.676, 7.518], [5.443, 8.506, 12.904], [5.21, 1.019, 7.799], [9.261, 8.842, 10.853], [9.12, 0.528, 23.645], [0.832, 1.418, 17.778], [8.875, 4.417, 16.298], [0.371, 2.921, 21.629], [2.123, 4.338, 22.11], [0.37, 1.676, 23.217], [7.376, 6.92, 23.22], [9.289, 5.162, 18.188], [5.622, 4.339, 22.11], [5.968, 0.476, 18.011], [2.167, 1.353, 19.868], [7.34, 8.305, 19.442], [9.122, 9.218, 20.056], [2.124, 0.019, 18.213], [5.522, 9.474, 19.848], [7.382, 8.17, 21.638], [2.151, 2.755, 14.827], [0.372, 5.449, 21.83], [9.123, 9.584, 22.123], [0.374, 8.17, 21.637], [0.405, 2.522, 19.466], [0.575, 9.162, 17.809], [9.126, 8.217, 23.6], [2.122, 8.219, 23.593], [7.372, 1.673, 23.215], [2.12, 2.971, 23.585], [5.837, 6.853, 19.992], [5.49, 5.52, 18.576], [9.121, 2.969, 23.59], [3.871, 0.2, 21.826], [8.72, 7.036, 18.719], [7.137, 1.949, 17.304], [5.79, 1.66, 19.637], [0.621, 6.37, 18.531], [4.072, 8.054, 19.576], [2.108, 5.018, 18.119], [3.874, 5.453, 21.822], [0.005, 9.939, 15.044], [5.619, 2.97, 23.581], [2.153, 4.018, 19.955], [2.12, 9.587, 22.119], [1.029, 0.943, 14.477], [2.127, 5.776, 23.638], [5.374, 4.126, 19.983], [7.374, 0.197, 21.831], [5.125, 2.387, 15.516], [3.937, 1.041, 18.03], [9.112, 1.706, 19.344], [2.121, 0.53, 23.641], [5.312, 5.234, 16.369], [0.37, 0.198, 21.832], [3.869, 2.926, 21.627], [5.621, 9.588, 22.118], [3.517, 8.836, 17.678], [5.623, 5.776, 23.638], [5.749, 7.63, 17.732], [7.378, 2.921, 21.629], [7.374, 5.45, 21.826], [6.616, 3.518, 16.109], [3.886, 2.525, 19.594], [3.87, 1.676, 23.211], [3.875, 6.923, 23.216], [9.122, 5.774, 23.642], [9.123, 4.336, 22.115], [3.633, 3.601, 17.837], [0.374, 6.921, 23.221], [9.179, 4.23, 19.939], [5.624, 8.218, 23.59], [2.145, 9.031, 19.902], [3.873, 8.175, 21.634], [5.619, 0.53, 23.639], [0.176, 8.127, 19.423], [2.433, 0.316, 15.989], [2.604, 5.689, 16.194], [2.607, 10.14, 13.255], [2.577, 4.191, 13.552], [7.616, 2.549, 11.188], [-0.526, 2.204, 15.045], [1.643, 8.373, 15.597], [3.355, 2.165, 16.297], [4.25, 7.567, 15.514], [5.008, 0.122, 13.765], [7.668, 3.323, 14.432], [9.291, 0.439, 16.981], [0.419, 3.917, 17.933], [5.437, 9.891, 16.226], [4.034, 5.398, 14.004], [1.106, 2.582, 10.816], [7.2, 4.484, 18.108], [7.488, 2.818, 19.528]]}, "run_times": ["melt and quench of 2 cells with the learned potential PET-MAD, 64 runs (162 atoms): 1,805 to 4,701 s each on 4 vCPUs (AMD EPYC, Intel Xeon).", "r²SCAN relaxation, 128 runs (162 atoms): 118 to 1,779 s each on 16 vCPUs (AMD EPYC, Intel Xeon).", "HSE06 single point, 4 runs (162 atoms): 430 to 992 s each on 16 vCPUs (AMD EPYC, Intel Xeon)."]}